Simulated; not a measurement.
{"formula": "SrRuAs2", "space_group": "P4/nmm", "property": "optical response and colour of a metal", "method": {"name": "r²SCAN", "program": "dft", "known_error": "In our tests on 21 metals, its reflectance near 633 nm missed the measured one by 4 percentage points in the median, but by 19 to 28 in copper, TiN and AuAl₂, and in an earlier test by 38 in VN."}, "notes": ["The spectrum is that of independent particles, without local fields or spin–orbit coupling. The free electrons' damping isn't calculated, but taken as 0.1 eV. The transitions between bands are smeared by 0.1 eV, and their lifetimes, which would smooth peaks and dips, are left out.", "A reflectance is a flat surface's at normal incidence, and the colour is that of its mirror reflection in daylight. They and ε are means over polarisations. The film is free-standing and has that mean ε, and the sunlight is AM1.5G. The sphere is far smaller than the wavelength, and a value for a range is a mean over photon energy. The dip is the lowest clear local minimum from 390 to 750 nm, and its place is only rough.", "The lowest plasmon is taken as the first energy at which ε₁ rises through zero with an ε₂ under 2, or under 5 if that zero is sharp. The strongest peak of energy loss can lie far higher."], "values": {"unscreened_plasma_energy_of_free_electrons_eV": 5.43, "least_unscreened_plasma_energy_over_polarisations_eV": 0.48, "polarisation_of_plasmon_and_onset": "across c", "lowest_plasmon_eV": 4.1, "interband_onset_eV": null, "width_of_clear_window_above_plasmon_eV": 0.0, "reflectance_percent": {"450 nm": 39, "550 nm": 54, "633 nm": 50, "650 nm": 50}, "permittivity_at_633_nm": {"ε1": 1.1, "ε2": 15}, "dip_in_reflectance": {"wavelength_nm": 430, "reflectance_percent": 36}, "interband_ε2": {"0.5 eV": 5.2, "0.75 eV": 15, "1 eV": 7.4, "1.25 eV": 7.0, "1.5 eV": 9.2, "2 eV": 15, "3 eV": 9.0, "5 eV": 5.7}, "colour_CIELAB": {"L*": 77, "a*": -6, "b*": 14, "C*": 15}, "sunlight_absorbed_by_an_opaque_piece_percent": 45, "daylight_through_a_10_nm_film_percent": 33, "width_of_hyperbolic_range_eV": 1.07, "absorption_of_a_small_sphere_in_water_um2_per_um3": {"400 to 700 nm": 20, "700 to 1350 nm": 5.8}, "mean_interband_ε2_from_800_to_2500_nm": 10}, "structure": {"origin_choice": 2, "cell": {"a": 4.072, "c": 10.773}, "sites": [["Sr", "2c", 0.25, 0.25, 0.271], ["Ru", "2a", 0.75, 0.25, 0], ["As", "2b", 0.75, 0.25, 0.5], ["As", "2c", 0.25, 0.25, 0.8779]], "relaxed_in": "r²SCAN", "starting_structure": "a calculated one from the Alexandria database"}, "ground_state": {"method": "r²SCAN", "program": "dft", "energy_above_hull_meV_per_atom": 78, "magnetic_order": "none"}, "notes_on_the_results": {"notes": ["The free electrons' plasma energy is 5.43 eV (6.6 across c and 0.5 along c). The plasmon is given for light polarised across c, where the crystal conducts best. With the transitions between bands, the lowest plasmon lies at 4.10 eV, where that polarisation's ε₁ rises through zero and ε₂, with the free electrons' part, is 4.0. With such a loss a zero counts only if its width is under a fifth of its energy, and this one's width is 0.67 eV. By axis, the lowest plasmons are: 4.10 eV across c and none under 8 eV along c.", "Up to 8 eV, the mean ε₂ of the transitions between bands has local peaks of 20 at 0.7 eV, 15 at 2.0 eV and 7.7 at 5.7 eV. For light polarised across c, the ε₂ of the transitions between bands is already over 1 at 0.3 eV, the lowest energy that is looked at, so no onset is given. It is over 1 at the plasmon, so no clear window, in which it would stay under 1, opens there.", "At 633 nm, by axis, ε is −3.2 + 16i across c and 9.6 + 14i along c. Depending on the polarisation, it reflects 54% across c and 42% along c, a contrast of 12 points.", "Between 0.5 and 5 eV, a small sphere of it in water absorbs with its most prominent peak at 3.72 eV, where its cross-section for each volume is 59 μm² per μm³ and ε is −2.6 + 4.7i for the polarisation that absorbs most. The sphere's plasmon needs ε₁ near −3.5 and a small ε₂.", "From 0.31 eV to 1.38 eV the crystal is hyperbolic: ε₁ is negative for one polarisation and positive for another, and in both larger in size than ε₂. The loss matters least at 0.44 eV, where ε is −192 + 52i across c and 8.8 + 1.1i along c. Its lower end is set by the positive ε₁, and just beyond it ε is 4.5 + 4.8i along c. Its upper end is set by the negative ε₁, and just beyond it ε is −11 + 11i across c."]}, "run_times": {"this_property": ["r²SCAN single point with independent-particle optics (8 atoms, 324 k-points, 162-point k-mesh for the optics, 129 bands, k·p interpolation between the k-points): 1.7 min on 4 vCPUs (AMD EPYC)."]}}